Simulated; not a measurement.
{"formula": "FrHF2", "space_group": "I4/mcm", "property": "refractive index and optical absorption", "method": {"name": "r²SCAN by independent particles, moved to HSE06's gap, without excitons, local fields, phonons or spin–orbit coupling", "program": "dft", "known_error": "In our tests on 54 crystals with direct gaps over 1.2 eV, it missed the refractive index measured below the gap by 3% on average, while Abbe numbers were about a quarter too high, and absorption near the edge was often only half the measured."}, "notes": ["The onsets rest on HSE06's gap, which is too narrow in such halides, and leave out excitons, which lower a real edge and so take back part of that error. In our tests on five, that gap lay from 1.5 eV under the measured edge of absorption to 0.3 above it.", "The remaining notes are on the crystal's structure and ground state.", "Nearly all the compounds of Fr from which the hull is built are copies of like elements' compounds, so a missing competing phase is likelier than usual.", "The gap of a halide in r²SCAN is typically 25 to 35% too narrow, by our tests.", "With spin–orbit coupling a gap in r²SCAN is usually too narrow, so it needn't be nearer the real one than the gap without."], "caution": "Some of these results are doubtful; see the notes after them.", "values": {"refractive_index_at_long_wavelengths": 1.49, "electronic_permittivity": 2.22, "refractive_index_at_589_nm": 1.5, "refractive_index_at_589_nm_by_polarisation": {"across c": 1.5, "along c": 1.49}, "birefringence_at_long_wavelengths": 0.011, "birefringence_at_589_nm": 0.011, "abbe_number": 87, "onset_of_direct_absorption_at_1_per_μm_eV": 8.29, "onset_above_band_gap_eV": 0.47, "onset_of_direct_absorption_at_10_per_μm_eV": 9.28, "direct_absorption_at_589_nm_per_μm": 0, "efficiency_of_an_ideal_solar_cell_0.5_μm_thick_by_direct_absorption_percent": 0.0}, "structure": {"cell": {"a": 6.231, "c": 8.069}, "sites": [["Fr", "4a", 0, 0, 0.25], ["H", "4d", 0, 0.5, 0], ["F", "8h", 0.1292, 0.6292, 0]], "relaxed_in": "r²SCAN", "starting_structure": "a guess, made by putting other elements into another crystal's structure, with its cell estimated from like compounds, by learned potentials and a fit to DFT's volumes"}, "ground_state": {"method": "r²SCAN", "program": "dft", "energy_above_hull_meV_per_atom": 0, "magnetic_order": "none"}, "notes_on_the_results": {"notes": ["Every transition is moved up by 1.20 eV, which makes the least direct gap 7.83 eV, as in HSE06. That is also its band gap.", "The transition across r²SCAN's least direct gap, at Γ, is forbidden or nearly so: its Kane energy 2|p|²/m is under 0.01 eV. The first transition at that point whose mean Kane energy is 1 eV or more lies 0.44 eV higher.", "Direct absorption that is under 1 per μm, but can still matter in a thick piece, begins at the least direct gap of 7.83 eV.", "Some polarisation reaches 1 per μm at 8.28 eV, and at 8.47 eV all of them do, a spread of 0.19 eV. By axis, it is first reached at 8.28 eV across c and 8.47 eV along c.", "Up to 15 eV, the mean ε₂, smoothed by 0.1 eV, has peaks of 1.9 at 11.6 eV and 4.3 at 13.4 eV.", "Spin–orbit coupling, which is left out, narrows the least direct gap by 0.29 eV, and may move the onsets by as much."]}, "run_times": {"this_property": ["HSE06 single point with band energies (8 atoms, 45 k-points, bands at 5 k-points): 14 s on 16 vCPUs (Intel Xeon).", "r²SCAN single point with independent-particle optics, 2 runs (8 atoms, 5×5×5 k-mesh): 13 s (1 k-point for the optics, 23 empty bands) and 2.0 min (36 empty bands, k·p interpolation between the k-points) on 4 vCPUs (Intel Xeon).", "Together these used 13 vCPU-minutes."]}}